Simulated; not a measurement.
{"formula": "NiTa2O6", "space_group": "P4_2/mnm", "property": "the electronic and static permittivities, Born charges and optical vibrations at Γ", "method": {"name": "the dielectric response, starting from the crystal as relaxed in r²SCAN+rVV10", "program": "our DFT code", "run_in": "PBEsol+U", "as_run": ["Perturbation theory here doesn't take r²SCAN+rVV10 with spin, so the crystal was relaxed again in PBEsol+U, with a U of 6.2 eV on Ni. Its cell is then 1.0% larger, and its gap on the k-mesh is 2.94 eV."], "in_general": "Perturbation theory gives the electronic permittivity and Born charges, without dispersion corrections. Where it can't take the ground state's functional, the crystal is relaxed in another. Harmonic vibrations give the ions' part. Against measurements, r²SCAN's electronic permittivity was typically 5% off (HSE06's 2%), at worst 31% high or 66% low, and the top frequency 3%. Across 120 crystals, r²SCAN's static permittivity was typically 4% off below 20, and 21% above. Our DFT code gives the electrons' response and force constants. A repeat uses VASP. Our own scripts take slopes where VASP gives only forces or Berry phases, impose symmetry and sum rules, find the modes, and apply Gonze and Lee's formulas.", "caveats": ["In our tests on other crystals, without a U, PBEsol's electronic permittivity was typically 10% above measurement, and more at narrow gaps."]}, "notes": ["Our DFT code calculated the response to a field and the vibrations at Γ by perturbation theory in PBEsol+U, for the relaxed crystal, in its magnetic order and averaged over that order's domains."], "values": {"electronic_permittivity": 5.66, "static_permittivity": 30.6, "refractive_index": 2.378, "birefringence": 0.113, "lowest_optical_vibration_at_Γ_in_cm⁻¹": 32, "highest_vibration_at_Γ_without_the_longitudinal_shift_in_cm⁻¹": 871, "highest_vibration_at_Γ_with_the_longitudinal_shift_in_cm⁻¹": 871}, "structure": {"cell": {"a": 4.712, "c": 9.071}, "sites": [["Ni", "2a", 0, 0, 0], ["Ta", "4e", 0, 0, 0.3314], ["O", "4f", 0.3084, 0.3084, 0], ["O", "8j", 0.2975, 0.2975, 0.3268]], "relaxed_in": "r²SCAN+rVV10", "starting_structure": "a measured one from the Crystallography Open Database"}, "notes_on_the_results": {"notes": ["Perturbation theory here doesn't take r²SCAN+rVV10 with spin, so the crystal was relaxed again in PBEsol+U, with a U of 6.2 eV on Ni. Its cell is then 1.0% larger, and its gap on the k-mesh is 2.94 eV. In our tests on other crystals, without a U, PBEsol's electronic permittivity was typically 10% above measurement, and more at narrow gaps.", "Electronic permittivity ε∞, with the ions held: 5.48 in the plane of a and b and 6.02 along c, with a mean of 5.66. Well below the gap and above the vibrations, the mean gives a refractive index of 2.378, and the birefringence is 0.113, with the higher index for a field along c.", "Born charges in e, as means over directions: Ni +2.33 (principal values +1.87, +2.54 and +2.59), Ta +7.35 (principal values +6.13, +7.89 and +8.04), O1 −2.69 (principal values −4.06, −2.81 and −1.19), O2 −2.92 (principal values −5.32, −2.20 and −1.24).", "Static permittivity, with the ions free and the cell held: 28.4 in the plane of a and b and 35.2 along c, with a mean of 30.6. Of the 25.0 that the ions add to the mean, 8.41 comes from the vibration at 278 cm⁻¹ (kinetic energy 73% O and 20% Ni), 6.61 from that at 235 cm⁻¹ (39% Ni, 35% O and 26% Ta) and 2.77 from that at 192 cm⁻¹ (61% Ni, 25% Ta and 14% O). The polar vibrations' mean frequency, weighted by what each adds and taken over inverse squares, is 256 cm⁻¹.", "Optical vibrations at Γ, without the longitudinal shift, run from 32 to 871 cm⁻¹, and number 51. The lowest one's kinetic energy is 99% Ta, and the highest one's 99% O. With the field that a long polar wave brings, the polar vibrations reach 859 cm⁻¹ at most, so the highest frequency is still the 871 of one that isn't polar."]}, "run_times": {"this_calculation": ["Our DFT code, PBEsol+U single point (36 atoms, 24 k-points, spin-polarised): 59 s on 4 vCPUs (AMD EPYC).", "Our DFT code, PBEsol+U single point (36 atoms, 90 k-points, spin-polarised): 24 s on 16 vCPUs (AMD EPYC).", "Our DFT code, PBEsol+U relaxation (36 atoms, 24 k-points, spin-polarised, 6 steps): 65 s on 16 vCPUs (AMD EPYC).", "Our DFT code, PBEsol+U single point with band energies, 2 runs (36 atoms, 90 k-points, spin-polarised): 61 s (bands at 15 k-points) and 72 s (bands at 55 k-points) on 16 vCPUs (AMD EPYC).", "Our DFT code, PBEsol+U DFPT Γ-point phonons, permittivity and Born charges with their ground state (36 atoms, 24 k-points, 96-point k-mesh for the field's response in a reduced basis, spin-polarised): 54 min on 16 vCPUs (AMD EPYC).", "Together these used 15 vCPU-hours."]}}